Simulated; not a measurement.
{"formula": "Ba2Ag3Zn2", "space_group": "C2/m", "property": "orbital make-up of the electronic states", "method": {"name": "r²SCAN, with Löwdin's projections of the states", "program": "our DFT code", "known_error": "In our tests on 61 crystals, our DFT code and VASP agreed within 0.05 eV on a centre and 1 point on a share nine times in ten, but another choice of orbitals often changes a share by 10 to 60% of itself, and typically moves a centre by 0.1 eV, or by 0.3 for an early metal's d and 0.7 for a metal's p."}, "notes": ["Our DFT code projects the states on free atoms' orbitals, made orthogonal by Löwdin's method, and our own script averages over energy, so counts and shares are approximate.", "A shell's centre is the mean energy of the middle 80% of its filled states, over all its element's atoms, and its marks are the means around their 10% and 90% points. Its count includes its share of the bonds, so a formally empty shell has one too.", "In our tests against measurement (in arXiv:1505.05245 and arXiv:2007.11150), r²SCAN put the d states of Zn and Cd 1.6 to 3.2 eV too high.", "Energies are from the Fermi level, and states are counted down to −12 eV, or −17 for Ba 5p and Zn 3d. A shell may have gaps between its marks, so its centre is a mean and needn't be a level. Weight in a distant band can pull a mark far out, and the centre too.", "Densities of states are of both spins, and are converged to about 5%, except beside narrow peaks and in dips. Those at the Fermi level are averaged over about 0.1 eV, so beside a steep edge they take in its tail.", "The empty d shell of Ba is projected on for the shares, and not for the counts.", "The d shell of Ba is wide enough to take in part of the neighbours' states, so its weight at the Fermi level can be too high.", "These states are calculated without spin–orbit coupling, which would split Ba 5p."], "caution": "Some of these results are doubtful; see the notes after them.", "structure": {"cell": {"a": 11.001, "b": 4.9, "c": 7.157, "beta": 104.46}, "sites": [["Ba", "4i", 0.3651, 0, 0.2114], ["Ag", "2a", 0, 0, 0], ["Ag", "4i", 0.0997, 0, 0.3989], ["Zn", "4i", 0.3188, 0, 0.6733]], "relaxed_in": "r²SCAN", "starting_structure": "a calculated one from the Alexandria database"}, "values": {"filled_shells": {"Ba 5p": {"electrons_per_atom": 6.0, "centre_eV": -14.09, "lower_mark_eV": -14.3, "upper_mark_eV": -13.9}, "Ag 4d": {"electrons_per_atom": 9.9, "centre_eV": -4.91, "lower_mark_eV": -5.6, "upper_mark_eV": -4.2}, "Zn 3d": {"electrons_per_atom": 10.0, "centre_eV": -7.49, "lower_mark_eV": -7.6, "upper_mark_eV": -7.3}}, "states_at_the_fermi_level_per_eV_per_atom": 0.65, "mean_states_per_eV_per_atom_in_ranges_from_the_fermi_level": {"−1.5 to 0 eV": 0.37, "−0.3 to 0 eV": 0.56, "0 to 0.3 eV": 0.61, "0 to 1.5 eV": 0.63}, "shares_at_the_fermi_level_percent": {"Ba 5d": 54, "Ag 4d": 3, "the rest": 43}, "states_at_the_fermi_level_per_eV_per_atom_of_its_element": {"Ba 5d": 1.23, "Ag 4d": 0.044, "Zn 3d": 0.004}}, "ground_state": {"method": "r²SCAN", "program": "our DFT code", "energy_above_hull_meV_per_atom": 112, "magnetic_order": "none"}, "notes_on_the_results": {"notes": ["Within 1.5 eV of the Fermi level the density of states, per eV and atom and averaged over about 0.1 eV, is highest (0.69) at +0.80 eV. Within 1.5 eV of the Fermi level it is lowest (0.21) at −1.45 eV.", "The rest of the states lies in shells that aren't named, such as most elements' outer s, or in no orbital, as between the atoms. At the Fermi level it is so large that the named shells are a poor description. Most metals' empty p shells aren't projected on, so their neighbours' counts and shares take in part of that weight."]}, "run_times": {"this_property": ["Our DFT code, r²SCAN single point with density of states, 2 runs (7 atoms, 320 k-points, 2,250-point k-mesh for the density of states): 60 to 88 s each on 16 vCPUs (Intel Xeon).", "Of these, the runs added for the analysis of the shells (methods run: r²SCAN) used 23 vCPU-minutes.", "Of these, the runs added for the analysis of the Fermi level (methods run: r²SCAN) used 16 vCPU-minutes.", "A calculation may also rest on runs that weren't added for it."]}}